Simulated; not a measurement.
{"material": "amorphous SiO₂/largely crystalline HfO₂ with an oxide layer of 75% Dy and 25% Ba", "family": "dipole layers between amorphous silica and largely crystalline hafnia", "design": {"dopant": "Dy", "codopant": "Ba", "share": 25}, "added_cations_1e14_per_cm2": {"Ba": 1.81, "Dy": 5.44}, "method": "Learned potentials made this structure. NEP89 quenched the two films, and PET-MAD relaxed them, and then, with every mass set to 25 u, melted the middle of the stack at 5000 K, held it at 3200 K for 4.5 ps, cooled it to 1400 K in 9 ps and then to 100 K, and relaxed it. r²SCAN in our DFT code at 500 eV (PAW, Γ point, dipole correction) then relaxed it for up to 12 steps, towards 0.12 eV/Å. Atoms tagged 0 stayed where the potentials put them, and those tagged 2 moved as one body. The undoped stacks' and crystalline oxides' values were calculated beforehand in our DFT code, with the same PAW files. A threshold shift is the vacuum step of a blank, which is the same stack with a layer of HfO₂, less this stack's. The learned potential is poor for open 4f shells, so it melted Y in place of Dy, and only the DFT relaxation tells the two apart. There Dy is trivalent, with its 4f electrons held in the core, so their levels are left out of the gap.", "check_against_measurements": "This method missed its check: for six elements, differences between mean shifts were 0.32 V off, where 0.25 was allowed and predicting no change gives 0.44. That supports a large change's direction, and not its size. The other quantities are unchecked. No measured shift was compared for Ba. Measured with Dy alone, in other stacks: about −0.25 V from a 1 nm cap, of which an unknown share reached the interface (Van Elshocht et al., Journal of Vacuum Science and Technology B 27, 209, 2009).", "limits": "There is no silicon channel, gate metal or fixed charge, and the layer was put at the interface by hand. The potentials have no explicit long-range electrostatics. PET-MAD's energies favour large dipoles more than r²SCAN's do, so it probably exaggerates differences between layers. The slab's free faces can set its gap. The melt's height is fixed by an assumed volume for each oxide, which the added thickness mostly repeats.", "note": "This is one small glass. Its step scatters from glass to glass by 0.6 to 1.2 V, depending on the layer, so only the mean of many is a prediction. A state's shares are as our DFT code divides it among the atoms, and another division would give other shares.", "caution": "Some of these results are doubtful; see the notes after them.", "zero_of_the_shifts": "The blank only adds HfO₂ to HfO₂, which should shift nothing, yet its vacuum step lies 0.26 ± 0.05 V from that of the stack with no layer, for an unknown cause. So the zero of these shifts is unsure by about that much, and those from the blank were mostly more negative than the measured ones.", "threshold_shift_of_all_cells_V": {"mean": -0.667, "standard_error": 0.075, "cells": 128, "mean_from_the_stack_with_no_layer": -0.402}, "r2SCAN": {"vacuum_step_hafnia_less_silica_eV": -1.501, "slab_gap_eV": 4.368, "highest_filled_state_shares": {"O": 0.96, "Si": 0.01, "Hf": 0.01, "Ba": 0.0, "Dy": 0.01}, "lowest_empty_state_shares": {"O": 0.39, "Si": 0.0, "Hf": 0.61, "Ba": 0.0, "Dy": 0.0}, "threshold_shift_V": 0.211, "largest_force_left_eV_per_angstrom": 0.081, "dopants": {"Ba": {"effective_coordination_number": 4.93, "oxygen_bond_angstrom": 2.675, "share_of_its_oxygens_on_Si": 0.4, "share_of_its_oxygens_on_Hf": 0.7}, "Dy": {"effective_coordination_number": 5.03, "oxygen_bond_angstrom": 2.246, "share_of_its_oxygens_on_Si": 0.58, "share_of_its_oxygens_on_Hf": 0.5}}, "Si_O_Si_bridges": 39, "oxygens_on_one_Si": 18, "O_O_bonds": 0}, "structure_from_the_learned_potentials": {"cell_angstrom": [10.5, 10.5, 29.0], "elements": "O O O Si O Si Si Si Si O O O Si O O Si O O Si O Si O O Si O Si O Si O Si O O O O O Si O O Si O Si O O O O O O Si O O O O O O O Si O Si Si Si Si O Si O O O O O Si O O O O Hf O Hf Hf O O O O O O O O O Hf Hf O O O Hf O Hf O O O O Hf O Hf O O O Hf O Hf Hf O O O O Hf Hf Hf O Hf Hf O Hf O O O Hf Hf Hf O O O Hf O Hf O O O O O O O O Hf O O O O Ba O Ba O O O Dy Dy Dy O Dy O O O Dy O Dy O", "tags": "1010011110010111110000110000100011111101010100100001000111101011010101002212212212222111212111222221221121112122122111121111221212211121211112221111111111111111111", "positions_angstrom": [[3.95, 6.115, 12.319], [8.64, 5.703, 7.484], [2.066, 9.747, 9.06], [5.654, 4.928, 6.674], [6.681, 10.021, 8.784], [6.047, 0.982, 9.05], [0.44, 2.559, 10.764], [2.648, 6.17, 11.402], [1.584, 4.786, 9.178], [6.353, 4.644, 8.121], [8.553, 8.902, 7.366], [9.675, 4.651, 13.372], [1.719, 0.686, 8.465], [8.051, 0.735, 12.46], [9.504, 6.475, 11.338], [8.948, 10.197, 11.564], [4.745, 0.828, 10.004], [1.024, 2.292, 12.239], [2.967, 1.622, 5.896], [2.766, 3.223, 5.585], [8.082, 9.222, 8.863], [2.188, 3.916, 7.954], [7.896, 7.83, 9.701], [3.19, 2.431, 14.942], [8.873, 7.211, 5.337], [7.969, 4.474, 8.331], [9.904, 9.843, 5.325], [2.728, 4.519, 6.539], [9.311, 2.452, 11.104], [0.227, 0.651, 5.866], [0.451, 7.987, 6.707], [4.494, 1.259, 5.403], [10.341, 7.187, 13.756], [8.976, 10.153, 9.922], [8.155, 4.393, 9.908], [2.852, 8.362, 9.324], [1.19, 1.567, 9.722], [6.938, 6.584, 11.945], [8.563, 2.838, 5.943], [2.987, 10.132, 11.579], [8.208, 5.837, 5.913], [7.065, 1.953, 9.846], [2.876, 1.287, 7.49], [6.91, 3.343, 12.065], [8.455, 3.114, 7.557], [5.592, 3.574, 5.809], [1.363, 5.706, 12.267], [9.53, 8.482, 6.153], [0.432, 0.506, 7.482], [6.58, 5.996, 5.866], [1.726, 0.815, 5.204], [2.827, 5.119, 10.151], [4.114, 5.325, 6.8], [0.811, 6.047, 8.493], [7.326, 1.817, 5.528], [8.14, 7.354, 11.256], [6.31, 8.061, 16.573], [4.455, 9.956, 10.914], [5.711, 6.575, 16.514], [1.43, 6.865, 7.241], [7.816, 3.05, 10.742], [1.761, 5.754, 6.09], [10.311, 5.977, 12.656], [0.496, 3.997, 10.053], [8.563, 4.352, 5.258], [4.138, 6.41, 16.878], [5.712, 1.647, 7.642], [4.361, 8.741, 9.813], [5.797, 2.002, 6.071], [5.55, 9.967, 12.068], [2.737, 7.598, 7.871], [9.898, 2.016, 5.562], [8.353, 3.033, 21.983], [9.827, 10.032, 23.367], [1.42, 6.327, 17.871], [9.829, 3.032, 23.367], [1.99, 8.282, 22.264], [9.797, 4.545, 19.52], [0.623, 4.78, 23.735], [3.103, 6.532, 21.98], [7.098, 2.25, 14.613], [5.824, 6.534, 21.786], [8.682, 1.284, 23.796], [3.431, 4.782, 23.794], [8.351, 6.536, 21.984], [4.543, 3.016, 17.89], [5.659, 3.079, 19.68], [1.831, 0.474, 12.844], [0.622, 8.283, 23.738], [9.87, 2.253, 17.747], [5.823, 10.033, 21.786], [5.519, 9.927, 19.581], [9.362, 9.787, 18.631], [8.034, 8.451, 17.722], [0.576, 3.032, 21.779], [5.871, 1.282, 23.743], [3.105, 3.033, 21.979], [8.682, 8.285, 23.796], [4.577, 3.031, 23.37], [6.953, 10.245, 18.083], [7.24, 1.284, 22.271], [3.43, 1.283, 23.793], [8.452, 8.737, 12.129], [7.036, 1.301, 20.206], [7.242, 4.784, 22.27], [9.108, 6.784, 18.503], [5.561, 6.626, 19.78], [0.54, 10.163, 19.635], [0.574, 10.031, 21.78], [1.403, 0.167, 17.803], [0.574, 6.533, 21.781], [8.683, 4.785, 23.795], [8.329, 1.151, 18.691], [7.238, 8.284, 22.273], [1.992, 4.781, 22.264], [1.88, 1.284, 20.078], [0.435, 6.408, 19.56], [3.263, 1.378, 18.338], [4.5, 4.875, 19.752], [4.574, 10.032, 23.37], [1.216, 8.285, 19.992], [7.176, 2.937, 18.256], [1.721, 4.783, 20.092], [8.167, 4.877, 18.427], [1.991, 1.283, 22.263], [9.827, 6.533, 23.367], [4.193, 10.163, 18.07], [5.871, 4.782, 23.74], [10.439, 10.31, 12.217], [4.574, 6.531, 23.37], [5.826, 3.032, 21.785], [0.793, 1.629, 16.417], [9.79, 1.333, 20.103], [6.986, 8.231, 19.949], [3.429, 8.282, 23.792], [4.415, 8.172, 19.713], [0.622, 1.284, 23.735], [4.569, 1.351, 19.91], [4.409, 3.481, 14.939], [7.021, 4.788, 20.17], [0.499, 2.939, 19.606], [3.102, 10.033, 21.98], [8.351, 10.034, 21.983], [5.87, 8.282, 23.745], [8.306, 4.515, 16.516], [2.857, 8.712, 16.59], [9.956, 1.103, 15.047], [10.333, 5.762, 15.818], [3.057, 1.36, 16.206], [6.42, 5.956, 17.923], [1.789, 2.979, 17.995], [6.296, 3.474, 16.147], [9.109, 2.508, 13.59], [5.741, 5.32, 13.026], [1.503, 9.867, 14.469], [3.059, 4.843, 18.14], [9.164, 8.448, 16.147], [3.497, 1.504, 13.606], [6.081, 5.661, 15.223], [9.886, 9.248, 14.278], [2.244, 7.544, 10.591], [5.935, 1.374, 12.97], [1.638, 2.996, 15.085]]}, "structure_after_r2SCAN": {"cell_angstrom": [10.5, 10.5, 29.0], "elements": "O O O Si O Si Si Si Si O O O Si O O Si O O Si O Si O O Si O Si O Si O Si O O O O O Si O O Si O Si O O O O O O Si O O O O O O O Si O Si Si Si Si O Si O O O O O Si O O O O Hf O Hf Hf O O O O O O O O O Hf Hf O O O Hf O Hf O O O O Hf O Hf O O O Hf O Hf Hf O O O O Hf Hf Hf O Hf Hf O Hf O O O Hf Hf Hf O O O Hf O Hf O O O O O O O O Hf O O O O Ba O Ba O O O Dy Dy Dy O Dy O O O Dy O Dy O", "tags": "1010011110010111110000110000100011111101010100100001000111101011010101002212212212222111212111222221221121112122122111121111221212211121211112221111111111111111111", "positions_angstrom": [[4.089, 6.109, 12.274], [8.64, 5.703, 7.484], [2.084, 9.752, 9.063], [5.654, 4.928, 6.674], [6.681, 10.021, 8.784], [6.067, 0.988, 9.041], [0.522, 2.58, 10.751], [2.791, 6.17, 11.35], [1.635, 4.816, 9.171], [6.353, 4.644, 8.121], [8.553, 8.902, 7.366], [9.838, 4.58, 13.18], [1.719, 0.686, 8.465], [8.257, 0.67, 12.408], [9.649, 6.45, 11.177], [9.124, 10.134, 11.499], [4.774, 0.834, 9.997], [1.085, 2.294, 12.23], [2.967, 1.622, 5.896], [2.766, 3.223, 5.585], [8.082, 9.222, 8.863], [2.188, 3.916, 7.954], [7.909, 7.825, 9.687], [3.635, 2.451, 14.674], [8.873, 7.211, 5.337], [7.969, 4.474, 8.331], [9.904, 9.843, 5.325], [2.728, 4.519, 6.539], [9.398, 2.42, 11.021], [0.227, 0.651, 5.866], [0.451, 7.987, 6.707], [4.494, 1.259, 5.403], [10.484, 7.11, 13.605], [9.042, 10.129, 9.867], [8.187, 4.381, 9.9], [2.901, 8.378, 9.304], [1.26, 1.582, 9.724], [7.115, 6.508, 11.927], [8.563, 2.838, 5.943], [3.123, 10.018, 11.559], [8.208, 5.837, 5.913], [7.115, 1.93, 9.834], [2.876, 1.287, 7.49], [7.032, 3.278, 12.055], [8.455, 3.114, 7.557], [5.592, 3.574, 5.809], [1.52, 5.654, 12.207], [9.53, 8.482, 6.153], [0.432, 0.506, 7.482], [6.58, 5.996, 5.866], [1.726, 0.815, 5.204], [2.933, 5.152, 10.071], [4.114, 5.325, 6.8], [0.811, 6.047, 8.493], [7.326, 1.817, 5.528], [8.267, 7.315, 11.201], [6.968, 8.012, 16.298], [4.578, 9.923, 10.864], [6.325, 6.549, 16.316], [1.43, 6.865, 7.241], [7.901, 3.014, 10.707], [1.761, 5.754, 6.09], [10.44, 5.922, 12.489], [0.584, 4.032, 10.091], [8.563, 4.352, 5.258], [4.779, 6.397, 16.79], [5.712, 1.647, 7.642], [4.432, 8.741, 9.731], [5.797, 2.002, 6.071], [5.725, 9.93, 11.967], [2.737, 7.598, 7.871], [9.898, 2.016, 5.562], [9.009, 2.947, 21.713], [10.483, 9.946, 23.097], [2.024, 6.232, 17.59], [10.485, 2.946, 23.097], [2.646, 8.196, 21.994], [10.44, 4.446, 19.249], [1.279, 4.694, 23.465], [3.759, 6.446, 21.71], [7.464, 2.044, 14.569], [6.48, 6.448, 21.516], [9.338, 1.197, 23.526], [4.087, 4.696, 23.524], [9.007, 6.449, 21.713], [5.15, 2.952, 17.612], [6.282, 2.999, 19.424], [2.001, 0.474, 12.75], [1.278, 8.197, 23.468], [10.473, 2.182, 17.519], [6.479, 9.946, 21.516], [6.113, 9.858, 19.308], [9.953, 9.693, 18.448], [8.632, 8.334, 17.576], [1.232, 2.945, 21.509], [6.527, 1.196, 23.472], [3.761, 2.946, 21.709], [9.338, 8.198, 23.526], [5.233, 2.945, 23.1], [7.558, 10.162, 17.846], [7.896, 1.198, 22.001], [4.086, 1.197, 23.523], [8.644, 8.676, 12.079], [7.652, 1.22, 19.948], [7.898, 4.697, 21.999], [9.739, 6.68, 18.326], [6.165, 6.55, 19.524], [1.157, 10.079, 19.384], [1.23, 9.945, 21.51], [1.987, 0.103, 17.543], [1.23, 6.447, 21.511], [9.339, 4.699, 23.525], [8.941, 1.062, 18.451], [7.894, 8.198, 22.003], [2.648, 4.695, 21.994], [2.517, 1.185, 19.812], [1.064, 6.322, 19.293], [3.869, 1.289, 18.047], [5.133, 4.789, 19.501], [5.23, 9.946, 23.1], [1.85, 8.202, 19.702], [7.783, 2.858, 18.009], [2.366, 4.705, 19.823], [8.804, 4.784, 18.172], [2.647, 1.197, 21.993], [10.483, 6.447, 23.097], [4.768, 10.06, 17.786], [6.528, 4.696, 23.47], [10.645, 10.252, 12.077], [5.231, 6.445, 23.1], [6.482, 2.946, 21.515], [1.336, 1.55, 16.173], [10.412, 1.252, 19.86], [7.615, 8.136, 19.669], [4.085, 8.196, 23.522], [5.036, 8.111, 19.518], [1.278, 1.197, 23.465], [5.183, 1.273, 19.615], [4.931, 3.417, 14.561], [7.657, 4.698, 19.902], [1.128, 2.847, 19.36], [3.758, 9.947, 21.71], [9.007, 9.947, 21.713], [6.526, 8.196, 23.475], [8.884, 4.413, 16.249], [3.29, 8.574, 16.378], [10.435, 1.114, 14.844], [10.992, 5.547, 15.518], [3.613, 1.342, 15.903], [7.102, 5.936, 17.684], [2.405, 2.891, 17.757], [6.813, 3.442, 15.968], [9.372, 2.433, 13.478], [5.882, 5.202, 12.937], [1.807, 9.834, 14.356], [3.658, 4.754, 17.918], [9.85, 8.348, 16.079], [3.736, 1.539, 13.314], [6.556, 5.58, 15.038], [10.183, 9.153, 14.155], [2.338, 7.55, 10.588], [6.163, 1.316, 12.947], [2.136, 3.078, 14.955]]}, "notes_on_the_results": {"known_limit": "Where our DFT code holds a lanthanide's 4f shell in the core, it uses pslibrary's PAW files with an added f projector. That projector was set by agreement with VASP, so a repeat in VASP isn't wholly independent. "}, "run_times": ["melt and quench of 2 cells with the learned potential PET-MAD, 64 runs (163 atoms): 2,041 to 4,757 s each on 4 vCPUs (AMD EPYC, Intel Xeon).", "r²SCAN relaxation in our DFT code, 128 runs (163 atoms): 119 to 1,450 s each on 16 vCPUs (AMD EPYC, Intel Xeon).", "HSE06 single point in our DFT code, 4 runs (163 atoms): 458 to 1,595 s each on 16 vCPUs (AMD EPYC, Intel Xeon)."]}